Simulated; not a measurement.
{"fragment": "SiH3OC(CH3)(CHC(CH3)(O))", "formula": "SiC5H10O2", "face": "Ir(111)", "about": "Part of a network of reactions for the thermal atomic layer deposition of Ir on itself. The slab was cut from the crystal at rev-vdW-DF2's lattice (a = 3.859 Å), and is 11.1 Å thick, with its lowest 67% of atoms held. In rev-vdW-DF2's tests of this slab with Cl, CO and an adatom, a finer k-mesh than the energies' moved an energy of adsorption by up to 0.02 eV (1.0%), a wider cell (where the site was the same) by 0.05 eV (2.3%), and more held layers by 0.06 eV (2.9%), where the percentages are of those energies' mean size.", "method": "Plane-wave PAW DFT. rev-vdW-DF2 made the structures and vibrations, from starts that learned potentials proposed, and r²SCAN+rVV10, optB88-vdW and RPBE are single points on those structures. optB88-vdW is close kin to rev-vdW-DF2, so their agreement shows little, and RPBE has no dispersion, so it binds large fragments too weakly. A star marks what is adsorbed. Each fragment is alone in its cell on a clean face, where a film that grows is crowded and rough. Energies are electronic, with no zero-point energy unless they say so. The slab is Ir96, with its lowest 64 atoms held, in a cell of 1.03 nm² by 32.5 Å, with a dipole correction. Its k-mesh is 2×2 shifted for structures and 3×3 shifted for energies, which are extrapolated from a Gaussian smearing of 0.2 eV. Each energy had a search for lower electronic states. rev-vdW-DF2's also tested for a magnet, and the other methods have spin only where it found one. Free molecules and solids were relaxed in rev-vdW-DF2 too, in cells and meshes of their own, and each method has one cutoff for them and the slab. Atoms count as bonded within 1.22 times the sum of their covalent radii plus 0.1 Å, and hollows of different stacking aren't told apart. Wavenumbers are with the slab held still, so by the reduced mass the stretch of a bond to one of its atoms is too low, by up to about half where that atom is much the lighter.", "search": "The learned potential PET-MAD relaxed 64 starts, which were made by bringing the free molecule down onto the face, so a form that lies behind a barrier isn't among them. It then tried 32 changes to the lowest. Another learned potential relaxed 96 more starts. DFT relaxed 5 of the proposed structures.", "known_errors": ["Against 9 binding energies of H, O and small molecules on Ru, Rh and Ir, derived from measurements, the mean absolute error was 0.33 eV (29% of the mean size) in rev-vdW-DF2, 0.49 (43%) in r²SCAN+rVV10, 0.33 (29%) in optB88-vdW and 0.29 (25%) in RPBE. In rev-vdW-DF2, all of them were too strong. RPBE's error is mostly that of NH₃ and two alkanes, which it binds too weakly or not at all. In rev-vdW-DF2, 7 differences between them of over 0.2 eV (0.61 on average) were 25% off, and 100% had the right sign. So rev-vdW-DF2 missed our pass mark (0.2 eV and 25%, with differences under 50% off and 85% right in sign). Trends between faces are barely tested. No measured case had a halogen, a precursor or a large ligand, or was on Mo or a compound.", "A random 75 early fragments were searched again, about three times as hard and from another seed. In rev-vdW-DF2 that found a state over 0.1 eV lower (3% of a mean formation energy) in 6 of them, by at most 0.8 eV. The larger ones among them had had about 50 to 65 starts on PET-MAD, where later ones have 112."], "first_starts_that_became_something_else_on_PET-MAD": {"SiHOC(CH3)(CHC(CH3)(O))* + 2 H*": 38, "SiOC(CH3)(CHC(CH3)(O))* + 3 H*": 11, "SiH2OC(CH3)(CHC(CH3)(O))* + H*": 4}, "adsorption_energy_eV": {"reaction": "SiH3OC(CH3)(CHC(CH3)(O))(g) → SiH3OC(CH3)(CHC(CH3)(O))*", "rev-vdW-DF2": -1.55, "r²SCAN+rVV10": -2.02, "optB88-vdW": -1.56, "RPBE": 0.44, "range": "2.46 eV, 177% of their mean size (0.47 eV without RPBE)", "signs": "differ, but only by RPBE's"}, "formation_energy_eV": {"reaction": "5 CH4(g) + 2 H2O(g) + SiH4(g) → SiH3OC(CH3)(CHC(CH3)(O))* + 9 H2(g)", "rev-vdW-DF2": 3.6, "r²SCAN+rVV10": 3.81, "optB88-vdW": 3.44, "RPBE": 6.64, "range": "3.20 eV, 73% of their mean size (0.37 eV without RPBE)", "signs": "agree"}, "desorption": {"about": "Whole, by detailed balance with an ideal gas, assuming that every collision sticks with no barrier, on 15 sites a nm². It may react sooner. The adsorbate's atoms vibrate harmonically on a rigid slab, with imaginary modes and those under 50 cm⁻¹ raised to that, which understates the entropy of what is loosely bound.", "°C": [200, 300, 400], "rev-vdW-DF2_zero_point_change_on_adsorbing_eV": -0.02, "free_energy_of_adsorption_at_10_Pa_eV": {"rev-vdW-DF2": [-0.11, 0.18, 0.48], "r²SCAN+rVV10": [-0.59, -0.29, 0.0], "optB88-vdW": [-0.13, 0.17, 0.46]}, "log10_rate_constant_per_s": {"rev-vdW-DF2": [2.6, 5.4, 7.3], "r²SCAN+rVV10": [-2.4, 1.2, 3.8], "optB88-vdW": [2.5, 5.3, 7.2], "range": [5.0, 4.2, 3.5]}, "unbound_at_this_structure_or_too_weakly_bound_for_a_rate_in": ["RPBE"]}, "in_rev-vdW-DF2": {"bonded": "O to 1 Ir (×2); C to 1 Ir (×2)", "bonds_to_the_slab_Å": {"O6–Ir(s)": [2.13], "C7–Ir(s)": [2.15], "C9–Ir(s)": [2.11], "O14–Ir(s)": [2.31]}, "own_bonds_Å": {"C1–C5": 1.5, "C5–O6": 1.26, "C5–C7": 1.46, "C7–C9": 1.47, "C9–C10": 1.51, "C9–O14": 1.43, "O14–Si15": 1.7, "Si15–H16": 1.48, "Si15–H17": 1.5, "Si15–H18": 1.49}, "bader_charge_e": -0.16, "bader_charges_e": {"C1": 0.01, "C5": 0.83, "O6": -1.06, "C7": -0.1, "C9": 0.38, "C10": 0.01, "O14": -1.29, "Si15": 2.77}, "work_function_eV": {"clean": 5.75, "with_it": 4.02}, "d_band_centre_of_the_bonded_atoms_when_clean_eV": -2.13, "largest_move_of_a_slab_atom_Å": 0.28, "wavenumbers_cm-1": "37 50 69 93 102 123 160 190 197 225 232 248 279 296 340 390 499 505 574 609 638 662 696 840 872 899 910 918 925 951 975 986 1016 1077 1174 1205 1325 1348 1353 1401 1405 1412 1413 1510 2139 2176 2215 2890 2935 2951 2989 3010 3031 3058", "poses_and_their_eV_above_it_on_the_structures_mesh": [["O to 1 Ir (×2); C to 1 Ir (×2)", 0.0], ["O to 1 Ir (×2); C to 1 Ir (×2)", 0.02], ["O to 1 Ir", 0.63], ["O to 1 Ir", 0.65]], "structure_Å": "C1 0.00 0.00 3.88; H2 -0.67 0.84 3.63; H3 0.58 0.30 4.77; H4 -0.60 -0.89 4.10; C5 0.90 -0.25 2.71; O6 0.85 -1.38 2.15; C7 1.83 0.79 2.31; H8 1.62 1.77 2.76; C9 3.27 0.48 2.20; C10 4.24 1.35 2.97; H11 4.20 1.10 4.04; H12 3.97 2.41 2.84; H13 5.27 1.22 2.61; O14 3.62 -0.91 2.25; Si15 4.60 -1.73 3.37; H16 4.36 -3.17 3.10; H17 4.10 -1.34 4.72; H18 6.03 -1.34 3.21; Ir(s) 1.11 -1.48 0.03; Ir(s) 2.54 0.93 0.28; Ir(s) 3.89 -1.47 0.03"}, "run_times": ["a search for a fragment's poses with the learned potential PET-MAD (114 atoms): 921 s on 16 vCPUs (AMD EPYC).", "relaxations with a learned potential, and not DFT (114 atoms): 35 s on one shared H100.", "rev-vdW-DF2 relaxation of a slab, 6 runs (96 to 114 atoms): 58 to 899 s each on 16 vCPUs (AMD EPYC).", "rev-vdW-DF2 single point on a slab, with a search for lower electronic states, 3 runs (96 to 114 atoms): 35 to 544 s each on 16 vCPUs (AMD EPYC).", "r²SCAN+rVV10 single point on a slab, with a search for lower electronic states, 2 runs (96 to 114 atoms): 256 to 462 s each on 16 vCPUs (AMD EPYC).", "optB88-vdW single point on a slab, with a search for lower electronic states, 2 runs (96 to 114 atoms): 82 to 108 s each on 16 vCPUs (AMD EPYC).", "RPBE single point on a slab, with a search for lower electronic states, 2 runs (96 to 114 atoms): 69 to 90 s each on 16 vCPUs (AMD EPYC).", "rev-vdW-DF2 force constants of an adsorbate by finite differences in the DFT code, 3 runs (114 atoms): 1,155 to 1,432 s each on 16 vCPUs (AMD EPYC)."]}